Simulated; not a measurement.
{"reaction": "SeHPh → Se + C6H6", "what": "Reductive elimination of H–Ph from hydrido(phenyl)selenium, in the gas", "ligands": {"Ph": "phenyl"}, "about": "Each species is calculated as one uncharged molecule in vacuum, in its lowest form found, whatever its form in a real solid, liquid or vapour. Molecules are chosen to fill series, and some have never been made.", "series": ["Reductive elimination of H–Ph from MHPh, in the gas", "Reductive elimination of H–X from SeHX, in the gas"], "method": {"program": "The DFT code, in Gaussian basis sets, with all electrons and scalar relativity (X2C).", "structures": "Shapes, conformers and spins were searched with the learned potential OrbMol-v2. The lowest few of each spin were then relaxed in PBE0-D3(BJ), which also gave the harmonic vibrations. That used x2c-TZVPPall on C and H, and the energies' basis on other atoms.", "energies": "Single points on those structures, each with a search for lower electronic states, in x2c-TZVPPall (quadruple zeta from K on) with added diffuse functions, and with no counterpoise correction. Open shells are unrestricted, and so is a singlet where that lowers it. Each species has the spin that is lowest in ωB97M-V, which is the main method. ωB97M(2) is a double hybrid.", "CCSD(T)": "On restricted Hartree–Fock orbitals, in x2c-TZVPPall, plus MP2's change on going to x2c-QZVPPall with added diffuse functions. Hf to Hg instead have cc-pwCVTZ-PP and cc-pwCVQZ-PP, with core potentials. The valence is correlated, with any shells just under it, and the rest is frozen. It isn't extrapolated to a complete basis.", "thermal_terms": "An ideal gas at 1 bar, of rigid rotors with PBE0-D3(BJ)'s unscaled harmonic vibrations. The entropy of modes under about 100 cm⁻¹ is damped by Grimme's formula. Only one conformer counts, so entropies and free energies of floppy molecules are rough. All the methods share these terms, and the spin–orbit shift.", "charges_and_bond_orders": "Intrinsic charges and spin populations come from the DFT code's own form of intrinsic atomic orbitals, and bond orders are Wiberg–Mayer indices in similar orbitals.", "spin_orbit_coupling": "Only degenerate radicals' first-order lowering is counted, from their PBE0 orbitals, or for a free atom from the DFT code's built-in PBE atom."}, "check_against_measurements": "This reaction counts as unchecked, as the check had too few cases like it. On 16 measured enthalpies of reductive elimination (of H2, CH4, SiH4 or a halogen, mostly from groups 13 and 14), ωB97M-V is off by a mean of 11 kJ/mol (3.7%), and passes the marks that were set beforehand.", "check_of_the_search": "Of 139 random reactions that were searched again, with 2.5 times the effort and other random starts, 0 of 263 species and 2 of 32 saddles came out over 4 kJ/mol lower. The largest fall in a barrier was 41 kJ/mol (13%). The reaction enthalpies moved by a mean of 0.1 kJ/mol (0.04%). That leaves out 1 whose repeat hadn't ended.", "doubts": ["Some of these results are doubtful; see the notes after them."], "products_less_reactants": {"enthalpy_at_298_K_kJ_per_mol": {"ωB97M-V": 147.2, "PBE0-D3(BJ)": 163.7, "r²SCAN-D4": 165.6, "ωB97M(2)": 158.7, "CCSD(T)": 153.1}, "agreement": "The 5 values agree on its sign. They span 18 kJ/mol, or 12% of ωB97M-V's.", "its_parts_kJ_per_mol": {"ωB97M-V electronic energy": 152.0, "spin–orbit shift": -12.1, "PBE0-D3(BJ) zero-point energy": 7.0, "heating to 298 K": 0.4}, "PBE0-D3(BJ)_entropy_at_298_K_J_per_mol_K": 98, "ωB97M-V_Gibbs_energy_at_1_bar_kJ_per_mol": {"298 K": 118, "500 K": 98, "700 K": 78}, "D3(BJ)_dispersion's_part_of_PBE0's_value_kJ_per_mol": 8.9}, "barrier": {"path": "One step, in the reactant's spin, in which a hydrogen moves from the centre to the ligand, which leaves. No other mechanism was searched, and one may be faster. No saddle in the product's spin was searched, nor the crossing to it, so the real rate may be higher or lower by powers of ten.", "search": "It's the lowest found in 16 tries with the learned potential OrbMol-v2, refined in PBE0-D3(BJ). It was followed downhill to both sides in PBE0-D3(BJ) too.", "check_against_measurements": "This reaction counts as unchecked, as the check had too few cases like it. A check on 9 measured activation energies (of β-hydride elimination from alkyls of B, Al and Ga, and of the decay of SiH4, Si2H6 and GeH4) missed its marks, as only 5 gave a saddle in PBE0. With ωB97M-V added for such saddles, 9 of the same cases give one, and ωB97M-V is off by a mean of 10 kJ/mol (6.3%), and most on Si2H6, whose saddle lies under its products. Its changes between like molecules are 83% off, and too few are clear for a verdict.", "notes": ["The saddle is a singlet, and leads to products of that spin or to their complex. Reaching the triplet product needs a change of spin, and a saddle in that spin may lie lower."], "from_the_separate_reactants_to_the_saddle_without_tunnelling": {"enthalpy_at_298_K_kJ_per_mol": {"ωB97M-V": 189.9, "PBE0-D3(BJ)": 190.5, "r²SCAN-D4": 188.4, "ωB97M(2)": 193.6, "CCSD(T)": 195.1}, "agreement": "The 5 values agree on its sign. They span 7 kJ/mol, or 4% of ωB97M-V's.", "its_parts_kJ_per_mol": {"ωB97M-V electronic energy": 188.6, "spin–orbit shift": 0.0, "PBE0-D3(BJ) zero-point energy": 3.2, "heating to 298 K": -1.9}, "PBE0-D3(BJ)_entropy_at_298_K_J_per_mol_K": -11, "ωB97M-V_Gibbs_energy_at_1_bar_kJ_per_mol": {"298 K": 193, "500 K": 195, "700 K": 198}, "D3(BJ)_dispersion's_part_of_PBE0's_value_kJ_per_mol": 0.2}, "saddle_in_PBE0-D3(BJ)": {"imaginary_wavenumber_cm⁻¹": 234, "breaking": [{"bond": "Se–H", "length_Å": 2.059, "order": 0.1}, {"bond": "Se–C", "length_Å": 2.182, "order": 0.53}], "forming": [{"bond": "C–H", "length_Å": 1.112, "order": 0.79}], "moving_hydrogen's_intrinsic_charge_e": 0.26, "centre's_intrinsic_charge_e": -0.33, "atoms_Å": "Se 0.000 0.000 0.000; H -0.189 2.050 0.050; C -1.361 1.983 -1.762; C -1.345 2.274 -3.108; C -0.131 2.516 -3.746; C 1.073 2.495 -3.044; C 1.070 2.205 -1.698; C -0.146 1.906 -1.052; H -2.284 1.774 -1.239; H -2.269 2.306 -3.671; H -0.122 2.731 -4.808; H 2.003 2.697 -3.558; H 1.987 2.164 -1.126"}}, "rates": {"method": "Transition-state theory for this one path, with no tunnelling or recrossing. It's capped where the step or its reverse would outrun the collisions of hard spheres 5 Å across. No saddle in the product's spin was searched, nor the crossing to it, so the real rate may be higher or lower by powers of ten. It's the forward rate alone, in the high-pressure limit, so a small molecule at a reactor's pressure can be far slower, and a surface far faster. The rates aren't checked against measurements, and an error of 10 kJ/mol changes one 8-fold at 300 °C. The methods share their entropies, whose error can be tenfold too, and isn't in the spread.", "200 °C": {"log10_of_the_rate_per_s": {"ωB97M-V": -8.5, "PBE0-D3(BJ)": -8.6, "r²SCAN-D4": -8.4, "ωB97M(2)": -8.9, "CCSD(T)": -9.1}, "spread_across_methods_in_powers_of_ten": 0.7, "in_ωB97M-V": {"set_by": "the saddle", "ΔH_kJ_per_mol": 188, "log10_of_the_prefactor_of_exp(−ΔH/RT)_per_s": 12.3}}, "300 °C": {"log10_of_the_rate_per_s": {"ωB97M-V": -4.8, "PBE0-D3(BJ)": -4.9, "r²SCAN-D4": -4.7, "ωB97M(2)": -5.1, "CCSD(T)": -5.3}, "spread_across_methods_in_powers_of_ten": 0.6, "in_ωB97M-V": {"set_by": "the saddle", "ΔH_kJ_per_mol": 187, "log10_of_the_prefactor_of_exp(−ΔH/RT)_per_s": 12.3}}, "400 °C": {"log10_of_the_rate_per_s": {"ωB97M-V": -2.2, "PBE0-D3(BJ)": -2.2, "r²SCAN-D4": -2.1, "ωB97M(2)": -2.5, "CCSD(T)": -2.6}, "spread_across_methods_in_powers_of_ten": 0.5, "in_ωB97M-V": {"set_by": "the saddle", "ΔH_kJ_per_mol": 186, "log10_of_the_prefactor_of_exp(−ΔH/RT)_per_s": 12.3}}}, "species": [{"species": "SeHPh", "name": "hydrido(phenyl)selenium", "formula": "C6H6Se", "spin": "singlet", "starts_relaxed": {"by the learned potential": 24, "by DFT, until clearly higher": 2}, "in_PBE0-D3(BJ)": {"bonds_to_the_centre": [{"ligand": "H", "count": 1, "distances_Å": {"Se–H": 1.464}, "bond_order": 0.98, "relaxed_force_constant_N_per_m": 349, "ligand's_intrinsic_charge_e": 0.07}, {"ligand": "Ph", "count": 1, "distances_Å": {"Se–C": 1.904}, "bond_order": 1.04, "relaxed_force_constant_N_per_m": 291, "ligand's_intrinsic_charge_e": -0.12}], "angles_degrees": {"C–Se–H": [95]}, "centre's_charge_e": {"intrinsic": 0.05, "Bader": 0.25}, "dipole_moment_D": 0.93, "highest_filled_level_eV": -6.25, "orbital_gap_eV": 5.75, "zero_point_energy_kJ_per_mol": 258.1, "entropy_at_298_K_J_per_mol_K": 347, "strongest_harmonic_infrared_bands_[cm⁻¹,km/mol]": [[712, 29], [753, 42], [1112, 22], [1520, 32], [1651, 38]], "atoms_Å": "Se 0.000 0.000 0.000; H -1.446 -0.076 0.214; C -1.352 0.863 -2.415; C -1.382 1.349 -3.713; C -0.204 1.635 -4.385; C 1.011 1.432 -3.748; C 1.051 0.949 -2.451; C -0.133 0.663 -1.780; H -2.280 0.640 -1.901; H -2.338 1.502 -4.200; H -0.233 2.013 -5.399; H 1.939 1.652 -4.263; H 2.007 0.796 -1.962"}}, {"species": "Se", "name": "selenium atom", "formula": "Se", "spin": "triplet", "⟨S²⟩_in_ωB97M-V": 2.003, "spins_tried": ["singlet", "triplet"], "electronic_energies_of_other_low_spins_over_this_one_kJ_per_mol": {"broken-symmetry singlet (a mixture of spins, with ⟨S²⟩ = 1.01 in ωB97M-V)": {"ωB97M-V": 37.3, "PBE0-D3(BJ)": 37.9, "r²SCAN-D4": 34.9, "ωB97M(2)": 42.4}}, "in_PBE0-D3(BJ)": {"centre's_intrinsic_spin_population": 2.0, "dipole_moment_D": 0.0, "highest_filled_level_eV": -6.86, "orbital_gap_eV": 2.66, "zero_point_energy_kJ_per_mol": 0.0, "entropy_at_298_K_J_per_mol_K": 177, "atoms_Å": "Se 0.000 0.000 0.000"}}, {"species": "C6H6", "name": "benzene", "formula": "C6H6", "smiles": "c1ccccc1", "spin": "singlet"}], "notes_on_the_results": {"doubts": ["The DFT code warned of the saddle in ωB97M-V (changed spin), so that method's value is less sure.", "The DFT code warned of the saddle in ωB97M(2) (changed spin), so that method's value is less sure.", "The DFT code warned of the saddle in r²SCAN-D4 (changed spin), so that method's value is less sure."]}, "run_times": ["search over shapes, conformers and spins, with the learned potential OrbMol-v2, 2 runs (12 to 13 atoms): 19 to 54 s each on 4 vCPUs (AMD EPYC).", "PBE0-D3(BJ) relaxations and vibrations, in the DFT code (13 atoms): 138 s on 8 vCPUs (AMD EPYC).", "single points in four functionals, with PBE0's charges and bond orders, in the DFT code, 2 runs (13 atoms): 90 to 184 s each on 8 vCPUs (AMD EPYC).", "PBE0-D3(BJ) relaxations and vibrations, in the DFT code, 2 runs (1 to 12 atoms): 22 to 37 s each on 4 vCPUs (AMD EPYC).", "single points in four functionals, with PBE0's charges and bond orders, in the DFT code, 3 runs (1 to 12 atoms): 11 to 59 s each on 4 vCPUs (AMD EPYC).", "CCSD(T) in a triple-zeta basis, and MP2 in a quadruple-zeta one, in the DFT code, 3 runs (12 to 13 atoms): 21 to 113 s each on 16 vCPUs (AMD EPYC).", "CCSD(T) in a triple-zeta basis, and MP2 in a quadruple-zeta one, in the DFT code (1 atoms): 7 s on 4 vCPUs (AMD EPYC).", "search for the saddle point, with the learned potential OrbMol-v2 (13 atoms): 222 s on 4 vCPUs (Intel Xeon).", "PBE0-D3(BJ) saddle search and vibrations, in the DFT code (13 atoms): 469 s on 8 vCPUs (AMD EPYC)."]}